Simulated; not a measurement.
{"formula": "Hf3NiSi3", "space_group": "C2/m", "property": "optical response and colour of a metal", "method": {"name": "r²SCAN", "program": "dft", "known_error": "In our tests on 21 metals, its reflectance near 633 nm missed the measured one by 4 percentage points in the median, but by 19 to 28 in copper, TiN and AuAl₂, and in an earlier test by 38 in VN."}, "notes": ["The spectrum is that of independent particles, without local fields or spin–orbit coupling. The free electrons' damping isn't calculated, but taken as 0.1 eV. The transitions between bands are smeared by 0.1 eV, and their lifetimes, which would smooth peaks and dips, are left out.", "A reflectance is a flat surface's at normal incidence, and the colour is that of its mirror reflection in daylight. They and ε are means over polarisations. The film is free-standing and has that mean ε, and the sunlight is AM1.5G. The sphere is far smaller than the wavelength, and a value for a range is a mean over photon energy.", "The lowest plasmon is taken as the first energy at which ε₁ rises through zero with an ε₂ under 2, or under 5 if that zero is sharp. The strongest peak of energy loss can lie far higher. Over 8 eV ε₁ often grazes zero, so the plasmon can be many eV wide, and another zero could have counted. Its energy hasn't been tested against measurement."], "values": {"unscreened_plasma_energy_of_free_electrons_eV": 2.62, "least_unscreened_plasma_energy_over_polarisations_eV": 2.46, "polarisation_of_plasmon_and_onset": "in the direction in which the crystal conducts best", "lowest_plasmon_eV": 19.21, "interband_onset_eV": null, "reflectance_percent": {"450 nm": 44, "550 nm": 49, "633 nm": 50, "650 nm": 51}, "permittivity_at_633_nm": {"ε1": 4.0, "ε2": 20}, "interband_ε2": {"0.5 eV": 69, "0.75 eV": 41, "1 eV": 29, "1.25 eV": 25, "1.5 eV": 25, "2 eV": 19, "3 eV": 15, "5 eV": 11}, "colour_CIELAB": {"L*": 75, "a*": 0, "b*": 4, "C*": 4}, "sunlight_absorbed_by_an_opaque_piece_percent": 47, "daylight_through_a_10_nm_film_percent": 25, "width_of_hyperbolic_range_eV": 0.0, "absorption_of_a_small_sphere_in_water_um2_per_um3": {"400 to 700 nm": 13, "700 to 1350 nm": 5.0}, "mean_interband_ε2_from_800_to_2500_nm": 34}, "structure": {"cell": {"a": 9.717, "b": 3.809, "c": 12.788, "beta": 110}, "sites": [["Hf", "4i", 0.0208, 0, 0.3779], ["Hf", "4i", 0.1067, 0, 0.9202], ["Hf", "4i", 0.2474, 0, 0.2267], ["Ni", "4i", 0.2616, 0, 0.6044], ["Si", "4i", 0.3627, 0, 0.4569], ["Si", "4i", 0.3853, 0, 0.9243], ["Si", "4i", 0.4663, 0, 0.7653]], "relaxed_in": "r²SCAN", "starting_structure": "a calculated one from the Alexandria database"}, "ground_state": {"method": "r²SCAN", "program": "dft", "energy_above_hull_meV_per_atom": 0, "magnetic_order": "none"}, "notes_on_the_results": {"notes": ["The free electrons' plasma energy is 2.62 eV (2.9 at 22° from a, 2.5 at 42° from c and 2.5 along b). The plasmon is given for light polarised in the direction in which the crystal conducts best. That polarisation's ε₁ first rises through zero at 0.34 eV, but with an ε₂ of 97 that is too damped to count as a plasmon. The lowest zero that is sharp, or has little loss, is the plasmon at 19.21 eV.", "For light polarised in the direction in which the crystal conducts best, the ε₂ of the transitions between bands is already over 1 at 0.3 eV, the lowest energy that is looked at, so no onset is given. A clear window, in which it stays under 1 just above the plasmon, is looked for only where the plasmon lies under 5 eV.", "At 633 nm, depending on the polarisation, the reflectance runs from 47 to 52%, a contrast of 5 points.", "The absorption of a small sphere of it in water has no strong, clear peak between 0.5 and 5 eV, but rises to 42 μm² per μm³ by 5 eV. The sphere's plasmon needs ε₁ near −3.5 and a small ε₂.", "From 0.49 eV to 1.45 eV, ε₁ is negative for one polarisation and positive for another, and that is the widest of several such stretches. But to count as hyperbolic it has to be larger in size than ε₂ in both, and no such range is 0.05 eV wide. Within that stretch it comes nearest at 0.96 eV, where ε is −12 + 39i at 9° from c and 12 + 27i along b."]}, "run_times": {"this_property": ["r²SCAN single point with independent-particle optics (14 atoms, 288 k-points, 144-point k-mesh for the optics, 216 bands, k·p interpolation between the k-points): 69 s on 16 vCPUs (AMD EPYC)."]}}